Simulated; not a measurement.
{"formula": "Cs3K(NO3)2", "space_group": "P-3m1", "property": "magnetic ordering temperature, exchange couplings and magnons", "method": {"name": "r²SCAN fit to collinear orders' energies, with a classical Monte Carlo", "program": "Our DFT code and UppASD 6.0.2", "known_error": "Our tests had too few crystals with such spins to give its error."}, "notes": ["The couplings are from the energies of collinear orders, with the relaxed crystal held. 13 runs were made, in cells of up to 24 atoms. The k-meshes have 18 to 36 points.", "The magnons are from linear spin-wave theory without anisotropy.", "The Curie–Weiss temperature is much rougher than an ordering temperature, and can have the wrong sign where couplings compete.", "A coupling's neighbours are the number of such pairs that an atom of its first site has, on average.", "With the same couplings, quantum spins S would have mean-field and Curie–Weiss temperatures (S + 1)/S times as large as these classical ones.", "The remaining notes are on the crystal's structure and ground state.", "r²SCAN can choose the wrong magnetic order, or give one to a crystal that really has none."], "caution": "Some of these results are doubtful; see the notes after them.", "structure": {"cell": {"a": 6.132, "c": 7.492}, "sites": [["Cs", "1a", 0, 0, 0], ["Cs", "2d", "1/3", "2/3", 0.318], ["K", "1b", 0, 0, 0.5], ["N", "2d", "1/3", "2/3", 0.7501], ["O", "6i", 0.2104, 0.7896, 0.7124]], "relaxed_in": "r²SCAN", "starting_structure": "a calculated one from the Alexandria database"}, "values": {"neel_temperature_K": 11, "mean_field_temperature_K": 18, "curie_weiss_temperature_K": -17, "model_keeps_the_order": true, "magnon_bandwidth_meV": 9.2, "fastest_magnon_speed_km_per_s": 4.1, "slowest_magnon_speed_km_per_s": 2.7, "mean_spins_with_what_they_induce_μB": {"N": 1.0}, "chief_couplings": [{"pair": "N–N", "distance_Å": 5.16, "neighbours": 3, "spins": "opposed", "J_meV": -1.16}, {"pair": "N–N", "distance_Å": 6.13, "neighbours": 6, "spins": "parallel", "J_meV": 0.01}, {"pair": "N–N", "distance_Å": 7.49, "neighbours": 2, "spins": "opposed", "J_meV": -0.17}, {"pair": "N–N", "distance_Å": 8.01, "neighbours": 3, "spins": "opposed", "J_meV": -0.23}, {"pair": "N–N", "distance_Å": 8.01, "neighbours": 3, "spins": "parallel", "J_meV": -0.01}]}, "ground_state": {"method": "r²SCAN", "program": "our DFT code", "energy_above_hull_meV_per_atom": 29, "magnetic_order": "antiferromagnetic"}, "repeats": [{"of": "a fit to the energies of spin orders", "report": ["Exchange couplings from the energies of collinear orders, by VASP with r²SCAN, with the relaxed crystal held. 13 runs were made, in cells of up to 24 atoms. The k-meshes have 9 to 18 points.", "They are fitted to E = −Σ J e·e over pairs of unit vectors, so a positive J favours parallel spins. There are 6 couplings, out to 8.0 Å, which take in those of longer bonds. Of those, 1 is too small to tell from none, and taken as none. The fit misses the energies by 0.01 meV per spin, over a range of 4.4. The spins are N 1.0 μB, as their shares of the net moment when all are parallel.", "The chief couplings in meV, each with the first atom's number of such neighbours and how their spins lie: N–N −1.16 (3 at 5.16 Å, opposed), +0.01 (6 at 6.13 Å, parallel), −0.16 (2 at 7.49 Å, opposed), −0.22 (3 at 8.01 Å, opposed), −0.02 (3 at 8.01 Å, parallel).", "All of one atom's couplings add up to: N +4.44 meV. In such a sum each counts as positive where it favours this order. In the model, parallel spins lie 4.4 meV per spin above this order, with the structure held. A ground state's lead needn't agree, since there parallel spins relax a structure of their own.", "In the model this order is stable against every small turn, so no spiral, canting or other order lies lower.", "In a classical Monte Carlo (UppASD) it orders at 11 K, against 17 K in mean field. The Curie–Weiss temperature is −17 K for these classical spins, and would be (S + 1)/S times that for quantum spins S with the same magnons.", "Magnons, by UppASD's linear spin-wave theory without anisotropy: their band is 9.0 meV wide, and long waves travel at 3.9 km/s in the fastest direction and 2.5 in the slowest."], "run_times": {"this_calculation": ["UppASD, classical Heisenberg Monte Carlo temperature scan with the model's ground state and spin waves (4 spins and 34 couplings per cell, supercells of some thousands of spins): 30 s on 16 vCPUs (AMD EPYC)."]}}], "notes_on_the_results": {"notes": ["No d or f shell in it has a moment of over 0.25 μB, so the model takes the atoms with the largest moments for its spins. Such moments needn't act as rigid spins, so its temperatures may be far off.", "They are fitted to E = −Σ J e·e over pairs of unit vectors, so a positive J favours parallel spins. There are 6 couplings, out to 8.0 Å, which take in those of longer bonds. Of the couplings, 1 is too small to tell from none, and taken as none. The fit misses the energies by 0.01 meV per spin, where those energies span 4.5 meV per spin.", "All of one atom's couplings add up to: N +4.55 meV. In such a sum each counts as positive where it favours this order. In the model, parallel spins lie 4.5 meV per spin above this order, with the structure held.", "In the model this order is stable against every small turn, so no spiral, canting or other order lies lower.", "The remaining notes are on the crystal's structure and ground state.", "Where a spin is spread over several atoms, as here, the gap in r²SCAN was typically about half of HSE06's in our tests."]}, "run_times": {"this_property": ["Our DFT code, r²SCAN single point, 10 runs (spin-polarised): from 13 s (12 atoms, 36 k-points) to 52 s (24 atoms, 36 k-points) on 4 vCPUs (Intel Xeon), summing to 5.0 min.", "Our DFT code, r²SCAN single point, 3 runs (24 atoms, 24 k-points, spin-polarised): 4 to 5 s each on 16 vCPUs (AMD EPYC), summing to 13 s.", "UppASD, classical Heisenberg Monte Carlo temperature scan with the model's ground state and spin waves (4 spins and 34 couplings per cell, supercells of some thousands of spins): 18 s on 16 vCPUs (Intel Xeon).", "Together these used 28 vCPU-minutes."]}}